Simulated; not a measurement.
{"fragment": "CH2C(CH)N", "formula": "C3H3N", "face": "η₂-CuAl(001)", "about": "Part of a network of reactions for the thermal atomic layer deposition of CuAl on itself. The slab was cut from the crystal at rev-vdW-DF2's lattice (a = 12.064, b = 4.085, c = 6.914 Å), and is 11.3 Å thick, with its lowest 70% of atoms held and Al and Cu outermost. That cell is monoclinic, with β = 124.9°. In rev-vdW-DF2 it had the lowest surface energy of 43 endings of 6 low-index faces that aren't polar, each in its smallest cell, at chemical potentials midway between those of the film's equilibria with its two neighbouring solids. In rev-vdW-DF2's tests of this slab with Cl, CO and an adatom, a finer k-mesh than the energies' moved an energy of adsorption by up to 0.02 eV (1.6%), a wider cell (where the site was the same) by 0.01 eV (1.1%), and more held layers by 0.05 eV (3.6%), where the percentages are of those energies' mean size. The film is taken to be this form of the crystal, though it may grow in another, or be amorphous.", "method": "Plane-wave PAW DFT. rev-vdW-DF2 made the structures and vibrations, from starts that learned potentials proposed, and r²SCAN+rVV10, optB88-vdW and RPBE are single points on those structures. optB88-vdW is close kin to rev-vdW-DF2, so their agreement shows little, and RPBE has no dispersion, so it binds large fragments too weakly. A star marks what is adsorbed. Each fragment is alone in its cell on a clean face, where a film that grows is crowded and rough. Energies are electronic, with no zero-point energy unless they say so. The slab is Al60Cu55, with its lowest 80 atoms held, in a cell of 1.23 nm² by 27.5 Å, with a dipole correction. Its k-mesh is 2×2 shifted for structures and 3×3 shifted for energies, which are extrapolated from a Gaussian smearing of 0.2 eV. Each energy had a search for lower electronic states. rev-vdW-DF2's also tested for a magnet, and the other methods have spin only where it found one. Free molecules and solids were relaxed in rev-vdW-DF2 too, in cells and meshes of their own, and each method has one cutoff for them and the slab. Atoms count as bonded within 1.22 times the sum of their covalent radii plus 0.1 Å, and hollows of different stacking aren't told apart. Wavenumbers are with the slab held still, so by the reduced mass the stretch of a bond to one of its atoms is too low, by up to about half where that atom is much the lighter.", "search": "The learned potential PET-MAD relaxed 112 starts, which were made by docking it at random sites. It then tried 64 changes to the lowest. Another learned potential relaxed 144 more starts. DFT relaxed 5 of the proposed structures.", "known_errors": ["Against 9 binding energies of H, O and small molecules on Ru, Rh and Ir, derived from measurements, the mean absolute error was 0.33 eV (29% of the mean size) in rev-vdW-DF2, 0.49 (43%) in r²SCAN+rVV10, 0.33 (29%) in optB88-vdW and 0.29 (25%) in RPBE. In rev-vdW-DF2, all of them were too strong. RPBE's error is mostly that of NH₃ and two alkanes, which it binds too weakly or not at all. In rev-vdW-DF2, 7 differences between them of over 0.2 eV (0.61 on average) were 25% off, and 100% had the right sign. So rev-vdW-DF2 missed our pass mark (0.2 eV and 25%, with differences under 50% off and 85% right in sign). Trends between faces are barely tested. No measured case had a halogen, a precursor or a large ligand, or was on Mo or a compound.", "A random 75 early fragments were searched again, about three times as hard and from another seed. In rev-vdW-DF2 that found a state over 0.1 eV lower (3% of a mean formation energy) in 6 of them, by at most 0.8 eV. The larger ones among them had had about 50 to 65 starts on PET-MAD, where later ones have 112."], "first_starts_that_became_something_else_on_PET-MAD": {"cyclo[C(CH2)CHN]*": 13, "cyclo[C(N)CH2CH]*": 3, "cyclo[C(CH)CH2N]*": 3, "CH2CHCN*": 2}, "formation_energy_eV": {"reaction": "3 CH4(g) + NH3(g) → CH2C(CH)N* + 6 H2(g)", "rev-vdW-DF2": 3.51, "r²SCAN+rVV10": 4.18, "optB88-vdW": 3.27, "RPBE": 4.8, "range": "1.53 eV, 39% of their mean size (0.91 eV without RPBE)", "signs": "agree"}, "in_rev-vdW-DF2": {"bonded": "C to 1 Al and 1 Cu; C to 1 Al (×2); N to 2 Al", "bonds_to_the_slab_Å": {"C1–Al(s)": [1.99], "C1–Cu(s)": [2.04], "C3–Al(s)": [2.4], "C4–Al(s)": [2.07], "N7–Al(s)": [1.87, 2.0]}, "own_bonds_Å": {"C1–H2": 1.09, "C1–C3": 1.47, "C3–C4": 1.46, "C4–H5": 1.1, "C4–H6": 1.1, "C3–N7": 1.35}, "bader_charge_e": -2.59, "bader_charges_e": {"C1": -0.85, "H2": 0.03, "C3": 0.46, "C4": -0.56, "H5": 0.02, "H6": 0.01, "N7": -1.7}, "work_function_eV": {"clean": 4.09, "with_it": 4.26}, "d_band_centre_of_the_bonded_atoms_when_clean_eV": -3.45, "largest_move_of_a_slab_atom_Å": 0.76, "poses_and_their_eV_above_it_on_the_structures_mesh": [["C to 1 Al and 1 Cu; C to 1 Al (×2); N to 2 Al", 0.0], ["C to 1 Al and 1 Cu; C to 1 Al (×2); N to 2 Al", 0.18], ["C to 1 Al and 1 Cu; C to 1 Al (×2); N to 2 Al", 0.2], ["C to 1 Al (×2); N to 1 Al and 1 Cu", 0.3], ["C to 1 Al and 1 Cu; C to 1 Al (×2); N to 2 Al and 1 Cu", 0.46]], "structure_Å": "C1 0.00 0.00 1.69; H2 -0.39 -0.66 2.47; C3 1.29 0.69 1.86; C4 2.53 -0.01 2.15; H5 2.42 -0.87 2.82; H6 3.37 0.64 2.44; N7 1.25 1.94 1.35; Cu(s) 0.18 -1.07 -0.04; Al(s) -0.54 1.55 0.57; Al(s) 2.76 -0.82 0.26; Al(s) 2.43 2.76 0.16"}, "notes_on_the_results": {"doubts": ["It moves an atom of the slab by 0.76 Å, so it doesn't simply lie on the face as that was cut."]}, "run_times": ["a search for a fragment's poses with the learned potential PET-MAD (122 atoms): 843 s on 16 vCPUs (Intel Xeon).", "relaxations with a learned potential, and not DFT (122 atoms): 22 s on one shared H100.", "rev-vdW-DF2 relaxation of a slab, 6 runs (115 to 122 atoms): 109 to 237 s each on 16 vCPUs (AMD EPYC, Intel Xeon).", "rev-vdW-DF2 single point on a slab, with a search for lower electronic states, 3 runs (115 to 122 atoms): 61 to 696 s each on 16 vCPUs (AMD EPYC, Intel Xeon).", "r²SCAN+rVV10 single point on a slab, with a search for lower electronic states, 2 runs (115 to 122 atoms): 171 to 195 s each on 16 vCPUs (AMD EPYC).", "optB88-vdW single point on a slab, with a search for lower electronic states, 2 runs (115 to 122 atoms): 184 to 266 s each on 16 vCPUs (Intel Xeon).", "RPBE single point on a slab, with a search for lower electronic states, 2 runs (115 to 122 atoms): 43 to 88 s each on 16 vCPUs (AMD EPYC).", "rev-vdW-DF2 force constants of an adsorbate by finite differences in the DFT code, 2 runs (122 atoms): 834 to 1,441 s each on 16 vCPUs (Intel Xeon)."]}